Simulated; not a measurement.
{"formula": "MnS6F2", "space_group": "C2/m", "property": "electronic permittivity and Born charges", "method": {"name": "HSE06 perturbation theory, with the ions held, on the structure from r²SCAN+rVV10, in its magnetic order", "program": "dft", "known_error": "In our tests of HSE06 on 15 magnetic insulators, beside four in which it gave no value or didn't finish, the electronic permittivity was typically 6% from the measured one, and no crystal's mean error was much over 10%, except in two compounds of Eu, whose values were 20 and 51% too high, but no tested crystal was made of layers or chains."}, "notes": ["The indices and the reflectance, at normal incidence, hold well below the gap and above the vibrations, and the polarisability is by Clausius and Mossotti's relation. A single permittivity is a mean over directions, and the single index and the reflectance follow from the mean electronic permittivity. The principal indices are listed lowest first, and the birefringence is their spread.", "Tensors have x along a and y in the plane of a and b, and a Born tensor is that of the atom at its site's listed position, with a row for each direction of the field. An element's sites are numbered in the structure's order.", "The structure's stability wasn't tested in HSE06.", "The remaining notes are on the crystal's structure and ground state.", "Without a U, the gap in r²SCAN+rVV10 of a compound with moments on an open d shell can be several times too narrow.", "r²SCAN+rVV10 can choose the wrong magnetic order, or give one to a crystal that really has none."], "values": {"electronic_permittivity": 4.16, "refractive_index": 2.04, "principal_refractive_indices": [1.907, 2.064, 2.142], "birefringence": 0.235, "reflectance_below_the_gap": 0.117, "electronic_polarisability_Å3_per_formula_unit": 20.4, "electronic_permittivity_tensor": [[4.59, 0, 0.05], [0, 4.26, 0], [0.05, 0, 3.64]], "born_charges_e": [{"site": "Mn", "mean": 2.83, "tensor": [[3.21, 0, -0.08], [0, 2.52, 0], [0.09, 0, 2.77]]}, {"site": "S1", "mean": -0.17, "tensor": [[-0.66, 0, -0.11], [0, 0.06, 0], [0.09, 0, 0.09]]}, {"site": "S2", "mean": 0.17, "tensor": [[0.16, 0.17, 0.13], [0.26, 0.23, 0.01], [0.01, 0.21, 0.12]]}, {"site": "F", "mean": -1.59, "tensor": [[-1.26, 0, -0.11], [0, -1.78, 0], [-0.17, 0, -1.72]]}]}, "structure": {"cell": {"a": 8.962, "b": 10.478, "c": 3.545, "beta": 89.74}, "sites": [["Mn", "2a", 0, 0, 0], ["S", "4i", 0.2938, 0, 0.8662], ["S", "8j", 0.1039, 0.3435, 0.8789], ["F", "4h", 0, 0.1163, 0.5]], "relaxed_in": "r²SCAN+rVV10", "starting_structure": "a calculated one from the Alexandria database"}, "ground_state": {"method": "r²SCAN+rVV10", "program": "dft", "energy_above_hull_meV_per_atom": 194, "magnetic_order": "antiferromagnetic"}, "notes_on_the_results": {"notes": ["Light that passes straight through the layers has indices of 1.907 and 2.142, which differ by 0.235."]}, "run_times": {"this_property": ["HSE06 single point (18 atoms, 16 k-points, spin-polarised): 22 s on 16 vCPUs (Intel Xeon).", "HSE06 DFPT permittivity and Born charges with their ground state (18 atoms, 16 k-points, further k-points of its own for the field's response, spin-polarised): 4.1 min on 32 vCPUs (Intel Xeon).", "Together these used 2.3 vCPU-hours."]}}